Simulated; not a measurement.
{"formula": "MnTi4S8", "space_group": "P-3m1", "property": "relaxed structure and formation energy", "method": {"name": "r²SCAN+rVV10", "program": "dft", "known_error": "On layered crystals in our tests, it missed measured formation enthalpies by 0.08 eV per atom and volumes by 1.9% on average. Its competing phases and elements may have used any of our builds. Put on one zero, their energies agreed within 0.13 meV per atom in nine of ten, but about one magnetic run in fifty ended in another state."}, "notes": ["The hull is built from a list of measured and predicted phases of these elements, in the same method. Most of those were relaxed by a learned potential and then loosely by DFT, which in a few left the potential's cell as it was.", "In our tests the cohesive energies of 22 transition metals missed by 0.4 eV per atom on average, and a compound carries its elements' errors in proportion.", "The states at the Fermi level are averaged over about 0.1 eV.", "A label such as Ti1 counts that element's sites, in the structure's order.", "The relaxed crystal is itself among the listed phases, one from the Materials Project.", "Without a U, r²SCAN+rVV10 can turn an insulating sulfide or selenide with moments into a metal, as r²SCAN did GaV₄S₈ in our tests, though most such metals had no gap in HSE06 either.", "r²SCAN+rVV10 can give a metal moments that are too large, or that the real one lacks, and can choose the wrong order."], "caution": "Some of these results are doubtful; see the notes after them.", "values": {"formation_energy_eV_per_atom": -1.461, "energy_above_hull_meV_per_atom": 73, "cohesive_energy_eV_per_atom": 5.13, "band_gap_eV": 0.0, "states_at_fermi_level_per_eV_per_atom": 0.26, "unenhanced_sommerfeld_coefficient_mJ_per_K2_per_mol_of_atoms": 0.62, "density_g_per_cm3": 3.51, "volume_Å3_per_atom": 18.32, "magnetic_order": "ferrimagnetic", "kind_of_order_is_decided_in_this_method": false, "net_moment_μB_per_formula_unit": 3.08, "dimensions_of_bonding": 2, "is_polar": false, "nearest_neighbours_Å": {"Ti–S": 2.39, "Mn–S": 2.5}, "neighbours": {"Mn": "6 S at 2.50 Å and 2 Ti at 3.07 Å [MnS₆ octahedron]", "Ti1": "6 S (3 at 2.39 and 3 at 2.53 Å) and 1 Mn at 3.07 Å [TiS₆ octahedron, angles 86 to 92°]", "Ti2": "6 S at 2.43 Å [TiS₆ octahedron]", "S1": "3 Mn at 2.50 Å and 3 Ti at 2.53 Å", "S2 and S3": "3 Ti at 2.43 Å", "S4": "3 Ti at 2.39 Å"}, "shortest_distances_of_other_pairs_Å": {"Mn–Mn": 3.45, "Ti–Ti": 3.45}, "lowest_mixture_of_other_formulas": [{"formula": "MnTi3S6", "space_group": "P-31c", "share_of_atoms": 0.513, "formation_energy_eV_per_atom": -1.531, "structure_is_by_analogy": true}, {"formula": "MnTi6S12", "space_group": "C2/m", "share_of_atoms": 0.487, "formation_energy_eV_per_atom": -1.527, "structure_is_by_analogy": true}], "energy_above_that_mixture_meV_per_atom": 68}, "structure": {"cell": {"a": 3.449, "c": 23.124}, "sites": [["Mn", "1a", 0, 0, 0], ["Ti", "2c", 0, 0, 0.1327], ["Ti", "2c", 0, 0, 0.3768], ["S", "2d", "1/3", "2/3", 0.0654], ["S", "2d", "1/3", "2/3", 0.3164], ["S", "2d", "1/3", "2/3", 0.5632], ["S", "2d", "1/3", "2/3", 0.8099]], "relaxed_in": "r²SCAN+rVV10", "before_relaxation": {"source": "a calculated one from the Materials Project", "space_group": "P-3m1", "cell": {"a": 3.443, "c": 23.682}, "sites": [["Mn", "1a", 0, 0, 0], ["Ti", "2c", 0, 0, 0.1267], ["Ti", "2c", 0, 0, 0.375], ["S", "2d", "1/3", "2/3", 0.0615], ["S", "2d", "1/3", "2/3", 0.3151], ["S", "2d", "1/3", "2/3", 0.5652], ["S", "2d", "1/3", "2/3", 0.8153]]}}, "notes_on_the_results": {"notes": ["DFT reaches this structure both by itself and after a learned potential has taken the relaxation's first steps. No distortion of lower symmetry was looked for, except any that an order of spins or orbitals brings, so the crystal may be unstable against one.", "Through its 6 S, Mn shares faces with 2 Ti, edges with 6 Mn, and corners with 12 Ti. Through its 6 S, Ti1 shares a face with 1 Mn, edges with 6 Ti, and corners with 6 Mn. Through its 6 S, Ti2 shares edges with 6 Ti.", "The strongest bonds, judged by their lengths, form layers, and the shortest contact between those is S–S at 3.53 Å.", "The formation energy is relative to antiferromagnetic δ-Mn (lower in r²SCAN+rVV10 than its usual form), ω-Ti (lower in r²SCAN+rVV10 than its usual form) and orthorhombic S₈.", "The crystal lies 73 meV per atom above another structure of this formula, one built by analogy with a form of FeTi₄S₈, in space group C2/m. That structure has a formation energy of −1.534 eV per atom and 18.2 Å³ per atom, and is listed with 13 atoms in its primitive cell. On its own mesh of k-points, that structure's gap is zero in r²SCAN+rVV10 (a full calculation may find another magnetic order, and a gap that differs by about 1 eV).", "The magnetic order is undecided, since the lowest states are too close to rank with confidence."]}, "run_times": {"relaxation_and_ground_state": ["The learned potential PET-OMat, first guess at the structure, which DFT may not use (13 atoms): 11 s on 4 vCPUs (AMD EPYC).", "r²SCAN+rVV10 single point, 3 runs (13 atoms, spin-polarised): from 38 s (288 k-points, light settings) to 53 s (49 k-points) on 4 vCPUs, summing to 2.2 min.", "r²SCAN+rVV10 relaxation, 3 runs (13 atoms, spin-polarised): from 17 s (225 k-points, 2 steps) to 82 s (144 k-points, 6 steps) on 4 vCPUs, summing to 2.5 min.", "r²SCAN+rVV10 relaxation, 3 runs (spin-polarised, 2 steps): from 3 s (13 atoms, 450 k-points) to 6 s (52 atoms, 120 k-points) on one H100 GPU, summing to 12 s.", "r²SCAN+rVV10 relaxation (52 atoms, 48 k-points, spin-polarised, 8 steps): 2.5 min on 16 vCPUs (AMD EPYC).", "r²SCAN+rVV10 single point, 5 runs (spin-polarised, light settings): from 7 s (13 atoms, 288 k-points) to 52 s (52 atoms, 72 k-points) on 16 vCPUs (AMD EPYC), summing to 2.1 min.", "r²SCAN+rVV10 single point, 3 runs (spin-polarised, light settings): from 3 s (26 atoms, 144 k-points) to 4 s (52 atoms, 72 k-points) on one H100 GPU, summing to 11 s.", "r²SCAN+rVV10 single point, 4 runs (13 atoms, spin-polarised, light settings): from 9 s (144 k-points) to 39 s (200 k-points) on 4 vCPUs, summing to 97 s.", "r²SCAN+rVV10 single point with band energies (13 atoms, 450 k-points, bands at 107 k-points, spin-polarised): 46 s on 4 vCPUs (AMD EPYC 9R45).", "r²SCAN+rVV10 single point with band energies (13 atoms, 450 k-points, bands at 14 k-points, spin-polarised): 11 s on 16 vCPUs (AMD EPYC).", "Together these used 1.8 vCPU-hours and 23 s of an H100."]}}